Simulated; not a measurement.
{"formula": "Sr2Pd4In3Sn", "space_group": "P-4m2", "property": "Bader charges", "method": {"name": "r²SCAN, with Bader's analysis of the density", "program": "our DFT code", "known_error": "In our tests on over 100 crystals, our DFT code's and VASP's mean charges of an element differed by 0.01 e in the median, and by about 0.3 e at most, in perchlorates, where our DFT code's match a calculation with all the electrons."}, "notes": ["Sites are numbered by element in the order of the structure's list, and are given only where an element's atoms differ by 0.05 e or more.", "A Bader charge is not an oxidation state: in a salt it's usually smaller, and in an alloy it also counts how the atoms share the space.", "Our own script averages the atoms' charges, and gives any maximum of the density on a bond between two like atoms of a non-metal or metalloid to those atoms.", "Electrons between the atoms, as in an electride, count as an atom's unless the density has a maximum there.", "The values leave out spin–orbit coupling."], "values": {"mean_charges_e": {"Sr": 1.43, "Pd": -0.93, "In": 0.26, "Sn": 0.09}, "charges_of_unlike_sites_e": {"Pd1": -0.84, "Pd2": -0.83, "Pd3": -1.03}, "mean_basin_volumes_Å3": {"Sr": 20.0, "Pd": 25.3, "In": 22.6, "Sn": 25.4}}, "structure": {"cell": {"a": 4.739, "c": 10.443}, "sites": [["Sr", "2g", 0, 0.5, 0.2387], ["Pd", "1a", 0, 0, 0], ["Pd", "1b", 0.5, 0.5, 0], ["Pd", "2g", 0, 0.5, 0.6256], ["In", "1c", 0.5, 0.5, 0.5], ["In", "2g", 0, 0.5, 0.8804], ["Sn", "1d", 0, 0, 0.5]], "relaxed_in": "r²SCAN", "starting_structure": "a calculated one from the Alexandria database"}, "ground_state": {"method": "r²SCAN", "program": "our DFT code", "energy_above_hull_meV_per_atom": 27, "magnetic_order": "none"}, "run_times": {"this_property": ["Our DFT code, r²SCAN single point with Bader charges (10 atoms, 384 k-points): 40 s on 4 vCPUs (AMD EPYC)."]}}